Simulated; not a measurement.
{"formula": "KFeHBP2O9", "space_group": "P-1", "property": "refractive index and optical absorption", "method": {"name": "r²SCAN+U by independent particles, moved to HSE06's gap, without excitons, local fields, phonons or spin–orbit coupling", "program": "dft", "known_error": "We have no test on magnets, and in our tests on 54 other crystals with direct gaps over 1.2 eV, it missed the refractive index measured below the gap by 3% on average."}, "notes": ["In a magnet one shift for all transitions is crude, and those within an ion's own shell, which colour many such crystals, are missing.", "The onsets share the error of HSE06's gap. In our tests on 44 magnetic insulators of 3d metals, HSE06 missed the measured gap, mostly an edge of absorption, by 0.7 eV on average, and was usually too wide.", "The remaining notes are on the crystal's structure and ground state.", "In our tests on oxides, the gap in r²SCAN with a U missed measured ones by 0.5 eV on average, and was about as often too wide as too narrow.", "r²SCAN+U can choose the wrong magnetic order, or give one to a crystal that really has none."], "structure": {"cell": {"a": 5.168, "b": 8.07, "c": 8.355, "alpha": 87.28, "beta": 80.22, "gamma": 86.6}, "sites": [["K", "2i", 0.2231, 0.3248, 0.1121], ["Fe", "2i", 0.2329, 0.8037, 0.1904], ["H", "2i", 0.035, 0.8411, 0.4947], ["B", "2i", 0.3788, 0.7361, 0.5534], ["P", "2i", 0.2811, 0.9389, 0.8134], ["P", "2i", 0.2998, 0.4207, 0.6982], ["O", "2i", -0.0082, 0.0055, 0.2241], ["O", "2i", 0.05, 0.3578, 0.798], ["O", "2i", 0.2109, 0.811, 0.4412], ["O", "2i", 0.2298, 0.6047, 0.6519], ["O", "2i", 0.2511, 0.8043, 0.9511], ["O", "2i", 0.3711, 0.325, 0.5381], ["O", "2i", 0.4484, 0.8566, 0.6615], ["O", "2i", 0.4332, 0.0826, 0.8515], ["O", "2i", 0.4715, 0.5907, 0.2077]], "relaxed_in": "r²SCAN+U (U = 2.5 eV on Fe)", "starting_structure": "a calculated one from the Materials Project"}, "values": {"refractive_index_at_long_wavelengths": 1.66, "electronic_permittivity": 2.76, "refractive_index_at_589_nm": 1.69, "refractive_index_at_589_nm_by_polarisation": {"at 42° from c": 1.66, "at 45° from b": 1.69, "at 12° from a": 1.71}, "birefringence_at_long_wavelengths": 0.042, "birefringence_at_589_nm": 0.05, "abbe_number": 32, "onset_of_direct_absorption_at_1_per_μm_eV": 4.2, "onset_above_band_gap_eV": 0.01, "onset_of_direct_absorption_at_10_per_μm_eV": 4.33, "direct_absorption_at_589_nm_per_μm": 0, "efficiency_of_an_ideal_solar_cell_0.5_μm_thick_by_direct_absorption_percent": 0.0}, "ground_state": {"method": "r²SCAN+U", "program": "dft", "energy_above_hull_meV_per_atom": 0, "magnetic_order": "antiferromagnetic"}, "notes_on_the_results": {"notes": ["Every transition is moved up by 1.16 eV, which makes the least direct gap 4.19 eV, as in HSE06. That is also its band gap.", "The transition across r²SCAN+U's least direct gap is weak: its Kane energy 2|p|²/m is 0.03 eV, as a mean over polarisations. That is summed over the 4 transitions within about 0.03 eV of the lowest. No transition at that point up to 3.0 eV higher has a mean Kane energy of 1 eV.", "The polarisations' onsets lie close together: their spread, from where one reaches 1 per μm to where all do, is 0.07 eV.", "Up to 11 eV, the mean ε₂, smoothed, has peaks of 1.5 at 4.5 eV and 1.0 at 5.6 eV."]}, "run_times": {"this_property": ["HSE06 single point with band energies (60 atoms, 8 k-points, bands at 6 k-points, spin-polarised): 1.9 min on 32 vCPUs (AMD EPYC).", "r²SCAN+U single point with independent-particle optics, 2 runs (60 atoms, 64 k-points, spin-polarised): 4.2 min (1 k-point for the optics, 108 empty bands) and 62 min (177 empty bands) on 16 vCPUs (AMD EPYC).", "Together these used 19 vCPU-hours."]}}